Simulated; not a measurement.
{"formula": "VOF3", "space_group": "P2_1/c", "property": "Seebeck coefficient against doping and temperature", "of": {"carriers": "electrons"}, "method": {"name": "Boltzmann equation at a constant relaxation time, on HSE06's bands with spin–orbit coupling, as our own script fitted them to its levels and r²SCAN's", "program": "The DFT code and BoltzTraP2 26.3.1", "known_error": "In our only tests with gaps over 1 eV in r²SCAN, on three oxides and TiCoSb, whose gaps reach 2.2 eV, it fell short of all 14 measured coefficients, typically by a third. Our checks add no k-points between the lines that a note describes, so a value can occasionally be off by several times what they show, above all where many bands cross near an edge, as in a supercell."}, "notes": ["Each mass is that of one parabolic band with as many electrons and the same conductivity or Seebeck coefficient.", "The values without an axis are for grains of all orientations side by side. In so low a symmetry the axes are the conductivity's principal ones, which are found anew at each doping and temperature.", "While one sign of carrier conducts, the coefficient depends on how the relaxation time changes with energy, and not on its length. The second set of values has scattering in proportion to the density of states, which in doped crystals missed measurements by more, nearly always falling short, and sometimes had the wrong sign.", "Doping only moves the Fermi level in the static crystal's bands, which is crude at 10²¹ per cm³. Phonon drag and polarons are left out, and whether the crystal can be so doped or so heated isn't calculated.", "The remaining notes are on the crystal's structure and ground state.", "In our tests on thirteen oxides of pentavalent V, the gap in r²SCAN was from 13% narrower than the measured one to 30% wider, and more often wider."], "caution": "Some of these results are doubtful; see the notes after them.", "values": {"net_doping_per_cm3": [1e+18, 1e+19, 1e+20, 1e+21], "seebeck_coefficient_microvolt_per_K": {"300 K": [-809, -610, -412, -213], "600 K": [-837, -638, -440, -238], "900 K": [-855, -656, -458, -257]}, "seebeck_coefficient_with_scattering_by_density_of_states_microvolt_per_K": {"300 K": [-791, -593, -395, -198], "600 K": [-840, -642, -443, -244], "900 K": [-862, -664, -465, -265]}, "seebeck_coefficient_by_axis_microvolt_per_K": {"best conducting": {"300 K": [-808, -609, -411, -212], "600 K": [-839, -641, -442, -241], "900 K": [-859, -660, -462, -262]}, "second": {"300 K": [-807, -609, -410, -210], "600 K": [-831, -632, -434, -232], "900 K": [-846, -648, -449, -248]}, "third": {"300 K": [-818, -620, -421, -220], "600 K": [-834, -636, -437, -235], "900 K": [-843, -644, -445, -243]}}, "conductivity_over_relaxation_time_1e18_per_ohm_m_s": {"300 K": [0.00092, 0.0092, 0.091, 0.83], "600 K": [0.00049, 0.0049, 0.048, 0.46], "900 K": [0.00034, 0.0034, 0.034, 0.32]}, "conductivity_over_relaxation_time_by_axis_1e18_per_ohm_m_s": {"best conducting": {"300 K": [0.0019, 0.019, 0.19, 1.7], "600 K": [0.001, 0.01, 0.1, 0.94], "900 K": [0.00071, 0.0071, 0.071, 0.68]}, "second": {"300 K": [0.00052, 0.0052, 0.052, 0.47], "600 K": [0.00027, 0.0027, 0.027, 0.25], "900 K": [0.00018, 0.0018, 0.018, 0.17]}, "third": {"300 K": [0.00034, 0.0034, 0.034, 0.32], "600 K": [0.00018, 0.0018, 0.018, 0.17], "900 K": [0.00012, 0.0012, 0.012, 0.12]}}, "fermi_level_above_the_conduction_band_bottom_eV": {"300 K": [-0.21, -0.15, -0.09, -0.02], "600 K": [-0.45, -0.33, -0.21, -0.09], "900 K": [-0.7, -0.52, -0.34, -0.16]}, "conductivity_mass_in_electron_masses": {"300 K": [31, 31, 31, 34], "600 K": [58, 58, 58, 62], "900 K": [83, 83, 83, 88]}, "seebeck_mass_in_electron_masses": {"300 K": [12, 12, 11, 11], "600 K": [7.1, 7.1, 7.1, 6.6], "900 K": [5.5, 5.5, 5.4, 5.2]}, "highest_power_factor_over_relaxation_time_1e10_W_per_m_K2_s": {"300 K": 3.8, "600 K": 2.6, "900 K": 2.1}, "doping_at_that_power_factor_per_cm3": {"300 K": 1e+21, "600 K": 1e+21, "900 K": 1e+21}, "seebeck_coefficient_at_that_power_factor_microvolt_per_K": {"300 K": -213, "600 K": -238, "900 K": -257}, "gap_of_these_bands_eV": 5.4}, "structure": {"cell": {"a": 5.483, "b": 4.991, "c": 9.255, "beta": 91.19}, "sites": [["V", "4e", 0.1746, 0.0836, 0.3758], ["O", "4e", 0.3029, 0.1664, 0.9406], ["F", "4e", 0.0478, 0.2066, 0.2102], ["F", "4e", 0.1537, 0.6365, 0.0458], ["F", "4e", 0.4105, 0.6105, 0.8146]], "relaxed_in": "r²SCAN+rVV10", "starting_structure": "a measured one from the Crystallography Open Database"}, "ground_state": {"method": "r²SCAN+rVV10", "program": "dft", "energy_above_hull_meV_per_atom": 0, "magnetic_order": "none"}, "notes_on_the_results": {"notes": ["The electrons are so heavy that they may hop rather than move in bands, which the calculation assumes.", "The bands are r²SCAN's, corrected by a fit to HSE06's own levels at 38 k-points. Near the edges the fit misses a point that is left out of it by about 2 meV, on average.", "The bands have a gap of 5.40 eV, against a gap of 3.80 eV in r²SCAN with spin–orbit coupling.", "Within 0.3 eV of their bottom, the conduction bands have minima at the zone-boundary point k = (0.5, 0, 0) (one valley), at the zone-boundary point k = (0, 0.5, 0) (one valley, 0.05 eV higher) and at the zone-boundary point k = (0.5, 0, 0) (one valley, 0.23 eV higher). Here k is in the reciprocal axes of the conventional cell. Valleys with a barrier of under 15 meV between them count as one. Where two bands cross, the interpolation can make the crossing look like a valley.", "The sums count the calculated bands' states within 1.2 eV of the band edges, with BoltzTraP2's limit on the Fermi function's argument (fd._FD_XMAX) set to 60. For the second set, our script finds the mean squared velocity at each energy in bins of 0.005 meV, on up to eight randomly shifted k-meshes.", "BoltzTraP2 interpolated the bands from 236 k-points that symmetry leaves distinct, and misses further points near the edges by about 1 meV. The crystal's lattice planes lie up to 9.3 Å apart, so each k-point near a band edge was put on a line of 12 across the zone, at right angles to those planes. As a check, the sums were repeated with lines of half as many, and with a Fourier series that is smoother from one line to the next, each time with other random shifts. That changes the given tables of Seebeck coefficients and conductivities by 4% or less, with a coefficient's size taken as at least 86 μV/K and at most 500.", "The highest power factor is sought among the dopings of 10¹⁷ to 10²¹ per cm³ that give the coefficient the carriers' own sign, and leave the Fermi level within 0.5 eV of the gap. At 300, 600 and 900 K it is still rising at one of those limits."]}, "run_times": {"this_property": ["r²SCAN single point (20 atoms, 36 k-points): 10 s on 4 vCPUs (AMD EPYC).", "r²SCAN single point (20 atoms, 150 k-points): 8 s on 16 vCPUs (AMD EPYC).", "r²SCAN single point with band energies, 2 runs (20 atoms, 36 k-points): 7 s (bands at 46 k-points) and 9 s (bands at 93 k-points) on 16 vCPUs (AMD EPYC).", "r²SCAN+SOC single point with band energies, 4 runs (20 atoms, 36 k-points): from 12 s (bands at 8 k-points) to 26 s (bands at 48 k-points) on 16 vCPUs (AMD EPYC), summing to 74 s.", "Gaussian-process model of a hybrid's correction to the bands, 3 runs: 1 to 2 s each on 4 vCPUs (Intel Xeon), summing to 5 s.", "HSE06+SOC single point with band energies, 3 runs (20 atoms, 18 k-points, light settings): from 84 s (bands at 9 k-points) to 2.0 min (bands at 12 k-points) on 16 vCPUs (AMD EPYC), summing to 4.8 min.", "r²SCAN+SOC single point with band energies, 3 runs (20 atoms, 36 k-points, bands at 62 k-points): 57 to 67 s each on 16 vCPUs (Intel Xeon), summing to 3.1 min.", "BoltzTraP2, band interpolation and Boltzmann transport, 3 runs (20 atoms, 22 bands): from 18 s (122 irreducible k-points) to 25 s (236 irreducible k-points) on 4 vCPUs (AMD EPYC), summing to 62 s.", "BoltzTraP2, band interpolation and search for valleys (20 atoms, 22 bands, 56 irreducible k-points): 3 s on 4 vCPUs (AMD EPYC).", "Together these used 2.6 vCPU-hours."]}}